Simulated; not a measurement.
{"step": "SiH3OC(CH3)(CHC(CH3)(O))* → SiH2OC(CH3)(CHC(CH3)(O))* + H*", "face": "NiSi₂(111)", "about": "Part of a network of reactions for the thermal atomic layer deposition of NiSi2 on itself. The slab was cut from the crystal at rev-vdW-DF2's lattice (a = 5.437 Å), and is 10.9 Å thick, with its lowest 50% of atoms held and Si outermost. In rev-vdW-DF2 it had the lowest surface energy of 18 endings of 9 low-index faces that aren't polar, each in its smallest cell, at chemical potentials midway between those of the film's equilibria with its two neighbouring solids. In rev-vdW-DF2's tests of this slab with Cl, CO and an adatom, a finer k-mesh than the energies' moved an energy of adsorption by up to 0.02 eV (2.5%), a wider cell (where the site was the same) by 0.009 eV (1.1%), and more held layers by 0.01 eV (1.2%), where the percentages are of those energies' mean size.", "method": "Plane-wave PAW DFT in our DFT code. rev-vdW-DF2 made the structures and vibrations, from starts that learned potentials proposed, and r²SCAN+rVV10, optB88-vdW and RPBE are single points on those structures. optB88-vdW is close kin to rev-vdW-DF2, so their agreement shows little, and RPBE has no dispersion, so it binds large fragments too weakly. A star marks what is adsorbed. Each fragment is alone in its cell on a clean face, where a film that grows is crowded and rough. Energies are electronic, with no zero-point energy unless they say so. The slab is Ni36Si72, with its lowest 54 atoms held, in a cell of 1.15 nm² by 30 Å, with a dipole correction. Its k-mesh is 2×2 shifted for structures and 3×3 shifted for energies, which are extrapolated from a Gaussian smearing of 0.2 eV. Each energy had a search for lower electronic states. rev-vdW-DF2's also tested for a magnet, and the other methods have spin only where it found one. Wavenumbers are with the slab held still, so by the reduced mass the stretch of a bond to one of its atoms is too low, by up to about half where that atom is much the lighter. Reactants and products are each at their lowest found, and apart, from runs that aren't among those timed here. For a metal complex that any cycle doses, a whole silane, H2, O2, O3 and N2O, that is only among the forms in which it lands from the gas. Free molecules and solids were relaxed in rev-vdW-DF2 too, in cells and meshes of their own, and each method has one cutoff for them and the slab. Atoms count as bonded within 1.22 times the sum of their covalent radii plus 0.1 Å, and hollows of different stacking aren't told apart.", "search": "The learned potential PET-MAD began 18 scans and 40 guesses with the bonds half made, and refined the lowest, which it also tried at 24 other places. Another learned potential climbed from 32 copies of the lowest tops. DFT tried 3 of the lowest paths, and a lower one may exist. Moves between sites and conformers are taken to be faster than the step. One calculator jumped between all these structures, which is the likely cause of any warning on its trajectory's energy.", "known_errors": ["Against 15 barriers of small molecules on Ru, Rh, Ir and NiAl, derived from measurements (three are those of functionals that match molecular beams, one of them RPBE), the mean absolute error was 0.41 eV (46% of the mean size) in rev-vdW-DF2, 0.50 (55%) in r²SCAN+rVV10, 0.35 (39%) in optB88-vdW and 0.16 (18%) in RPBE. On average rev-vdW-DF2 put the 7 from the gas 0.56 eV (77%) too low, the 5 splittings on the surface 0.29 eV (31%) too low and the 3 recombinations 0.28 eV (22%) too high. In rev-vdW-DF2, 29 differences between them of over 0.2 eV (0.87 on average) were 58% off, and 86% had the right sign. So rev-vdW-DF2 missed our pass mark (0.2 eV and 25%, with differences under 50% off and 85% right in sign). RPBE met it. Trends between faces are barely tested. No measured case had a halogen, a precursor or a large ligand, or was on Mo or a silicide.", "A random 162 steps were searched again on PET-MAD alone, about three times as hard and from another seed. In rev-vdW-DF2 its top was over 0.1 eV lower (about 14% of a typical barrier) in 24, and that much higher in 11. Only 10 of the lower ones were converged saddles that lead to the products, and those were at most 0.5 eV lower.", "As a test of the program alone, VASP made r²SCAN+rVV10 single points on the same structures for 1099 steps of smaller fragments without spin. Its barriers differed from our DFT code's by a mean 0.004 eV (0.6% of their mean size), and by at most 0.03."], "outcome": "The top is a saddle that was converged on DFT's forces, with a negative curvature along its mode. DFT relaxations from its two sides gave the structures before and after it. Those could stop at 0.05 eV/Å, so either may be a shelf and no true minimum.", "top_above_the_reactants_eV": {"rev-vdW-DF2": 0.76, "r²SCAN+rVV10": 0.73, "optB88-vdW": 0.82, "RPBE": 0.84, "range": "0.11 eV, 14% of their mean size (0.09 eV without RPBE)"}, "top_above_the_free_molecule_eV": {"rev-vdW-DF2": -1.0, "r²SCAN+rVV10": -1.23, "optB88-vdW": -1.1, "RPBE": 0.52, "range": "1.75 eV, 182% of their mean size (0.23 eV without RPBE)", "signs": "differ, but only by RPBE's"}, "reaction_energy_eV": {"rev-vdW-DF2": -0.6, "r²SCAN+rVV10": -0.82, "optB88-vdW": -0.56, "RPBE": -0.49, "range": "0.33 eV, 53% of their mean size (0.26 eV without RPBE)", "signs": "agree"}, "rates": {"about": "By transition-state theory, at kT/h over the highest in free energy of the top and the two sides, with no tunnelling, diffusion or count of equivalent paths. Where two fragments meet, a constant is per site, and is to be multiplied by both coverages. The adsorbate's atoms vibrate harmonically on a rigid slab, with imaginary modes and those under 50 cm⁻¹ raised to that, which understates the entropy of what is loosely bound.", "°C": [200, 300, 400], "forward": {"rev-vdW-DF2_zero_point_change_to_the_top_eV": -0.04, "rev-vdW-DF2_prefactor_over_the_top_at_300_°C_per_s": "1.2e+12", "log10_rate_constant_per_s": {"rev-vdW-DF2": [4.5, 5.8, 6.8], "r²SCAN+rVV10": [4.8, 6.1, 7.0], "optB88-vdW": [3.8, 5.2, 6.3], "RPBE": [3.6, 5.1, 6.1], "range": [1.2, 1.0, 0.9], "range_without_RPBE": [1.0, 0.9, 0.7]}}, "backward": {"rev-vdW-DF2_zero_point_change_to_the_top_eV": -0.03, "rev-vdW-DF2_prefactor_over_the_top_at_300_°C_per_s": "9.4e+12", "log10_rate_constant_per_s": {"rev-vdW-DF2": [-1.1, 1.3, 3.1], "r²SCAN+rVV10": [-3.3, -0.4, 1.6], "optB88-vdW": [-1.5, 1.0, 2.8], "RPBE": [-1.0, 1.5, 3.2], "range": [2.3, 1.9, 1.6], "range_without_RPBE": [2.2, 1.7, 1.5]}}, "from_the_gas": {"about": "Of an ideal gas that is trapped at every collision, and then either leaves or takes this step, on 15 sites a nm².", "collisions_per_site_and_s_at_10_Pa": [7100.0, 6400.0, 5900.0], "log10_chance_per_collision": {"rev-vdW-DF2": [0.0, 0.0, -0.1], "r²SCAN+rVV10": [0.0, 0.0, 0.0], "optB88-vdW": [0.0, 0.0, 0.0], "RPBE": [-12.5, -11.5, -10.8], "range": [12.5, 11.5, 10.8], "range_without_RPBE": [0.0, 0.0, 0.1]}}}, "in_rev-vdW-DF2": {"apart": {"SiH3OC(CH3)(CHC(CH3)(O))*": "O to 1 Si; C to 1 Si", "SiH2OC(CH3)(CHC(CH3)(O))*": "O to 1 Si; C to 1 Si; Si to 1 Si", "H*": "H to 1 Si"}, "along_the_path": {"before": {"eV_against_the_top_on_the_structures_mesh": -0.73, "parting_Si15–H16_Å": 1.49, "bonded": "O to 1 Si; C to 1 Si"}, "top": {"eV_against_the_top_on_the_structures_mesh": 0.0, "parting_Si15–H16_Å": 1.74, "bonded": "O to 1 Si; C to 1 Si; Si to 1 Si; H to 1 Si"}, "after": {"eV_against_the_top_on_the_structures_mesh": -0.46, "parting_Si15–H16_Å": 2.56, "bonded": "O to 1 Si; C to 1 Si; Si to 1 Ni and 1 Si; H to 1 Si"}}, "at_the_top": {"bonds_to_the_slab_Å": {"O6–Si(s)": [1.72], "C9–Si(s)": [2.02], "Si15–Si(s)": [2.66], "H16–Si(s)": [1.6]}, "own_bonds_Å": {"C1–C5": 1.49, "C5–O6": 1.38, "C5–C7": 1.35, "C7–C9": 1.5, "C9–C10": 1.53, "C9–O14": 1.44, "O14–Si15": 1.64, "Si15–H16": 1.74, "Si15–H17": 1.49, "Si15–H18": 1.49}, "bader_charge_e": -1.57, "bader_charges_e": {"C1": 0.03, "C5": 0.48, "O6": -1.35, "C7": -0.03, "C9": -0.03, "C10": 0.03, "O14": -1.35, "Si15": 2.56}, "work_function_eV": {"clean": 4.74, "with_it": 4.26}, "largest_move_of_a_slab_atom_Å": 0.15, "wavenumbers_cm-1": "236i 62 80 84 121 137 158 181 209 226 252 267 300 306 350 427 458 510 544 574 640 668 745 786 791 854 876 908 932 999 1019 1023 1038 1062 1138 1169 1310 1351 1360 1410 1413 1425 1429 1624 1628 2143 2186 2915 2926 2974 2998 3018 3038 3055", "structure_Å": "C1 0.00 0.00 3.16; H2 -0.91 -0.29 3.71; H3 0.17 -0.78 2.40; H4 0.85 0.02 3.85; C5 -0.20 1.32 2.50; O6 -1.29 1.37 1.66; C7 0.60 2.39 2.70; H8 1.42 2.23 3.40; C9 0.53 3.79 2.13; C10 1.68 4.61 2.70; H11 1.60 4.63 3.80; H12 1.66 5.64 2.32; H13 2.65 4.17 2.42; O14 -0.65 4.52 2.50; Si15 -2.27 4.28 2.38; H16 -3.64 3.66 1.52; H17 -2.91 5.59 2.67; H18 -2.63 3.19 3.33; Si(s) -1.35 0.71 0.07; Si(s) 0.60 3.85 0.11; Si(s) -3.31 3.88 -0.03"}}, "notes": ["SiH3OC(CH3)(CHC(CH3)(O))* is taken as it lands from the gas, with no full bond from its Si to the slab. A form with one may be much lower, and may be the one in which it lands on another face."], "run_times": ["a search for a fragment's poses with the learned potential PET-MAD (126 atoms): 1,459 s on 16 vCPUs (AMD EPYC).", "a search for a step's saddles with the learned potential PET-MAD (126 atoms): 1,614 s on 16 vCPUs (AMD EPYC).", "rev-vdW-DF2 search for a saddle and its ends in our DFT code, with the learned potential PET-MAD choosing the steps, 2 runs (126 atoms): 1,007 to 1,027 s each on 16 vCPUs (AMD EPYC, Intel Xeon).", "rev-vdW-DF2 relaxation of a slab in our DFT code (108 atoms): 33 s on 16 vCPUs (AMD EPYC).", "rev-vdW-DF2 single point on a slab in our DFT code, with a search for lower electronic states, 3 runs (108 to 126 atoms): 26 to 502 s each on 16 vCPUs (AMD EPYC, Intel Xeon).", "r²SCAN+rVV10 single point on a slab in our DFT code, with a search for lower electronic states, 2 runs (108 to 126 atoms): 154 to 196 s each on 16 vCPUs (AMD EPYC).", "optB88-vdW single point on a slab in our DFT code, with a search for lower electronic states, 2 runs (108 to 126 atoms): 47 to 71 s each on 16 vCPUs (AMD EPYC).", "RPBE single point on a slab in our DFT code, with a search for lower electronic states, 2 runs (108 to 126 atoms): 34 to 51 s each on 16 vCPUs (AMD EPYC).", "searches for saddles and their ends with a learned potential, and not DFT (126 atoms): 9 s on one shared H100.", "rev-vdW-DF2 force constants of an adsorbate by finite differences in our DFT code, 3 runs (126 atoms): 571 to 1,219 s each on 16 vCPUs (AMD EPYC, Intel Xeon)."]}